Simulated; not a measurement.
{"formula": "C16H8F4N2S2", "space_group": "P2_1/c", "property": "point defect", "of": {"defect": "H vacancy", "site": ["H", "4e", 0.1883, 0.01, 0.3761]}, "method": {"name": "r²SCAN+rVV10 supercell at one k-point, searched from several starting structures in PBEsol, corrected for its size, and set against HSE06's band edges", "program": "VASP 6.6.1, with our DFT code for the band edges and the permittivity, and pydefect 0.10.1 for the correction"}, "notes": ["Only the nearest neighbours are listed, so longer bonds may be left out.", "The remaining notes are on the crystal's structure and ground state.", "In a crystal of molecules, the gap in r²SCAN+rVV10 was typically 35 to 45% narrower than by G₀W₀ in our tests."], "caution": "Some of these results are doubtful; see the notes after them.", "values": {"stable_charges": null, "transition_levels": null, "formation_energy_with_fermi_level_at_valence_band_top_eV": null, "formation_energy_with_fermi_level_in_mid_gap_eV": null}, "structure": {"cell": {"a": 5.6, "b": 7.469, "c": 16.938, "beta": 92.32}, "sites": [["C", "4e", 0.0177, 0.0283, 0.3448], ["C", "4e", 0.0308, 0.0474, 0.7287], ["C", "4e", 0.1619, 0.6306, 0.1224], ["C", "4e", 0.2504, 0.0145, 0.7674], ["C", "4e", 0.3259, 0.6333, 0.5126], ["C", "4e", 0.3352, 0.0234, 0.057], ["C", "4e", 0.4118, 0.5953, 0.2305], ["C", "4e", 0.495, 0.6538, 0.4552], ["H", "4e", 0.1026, 0.6293, 0.7442], ["H", "4e", 0.1883, 0.01, 0.3761], ["H", "4e", 0.2959, 0.0734, 0.8245], ["H", "4e", 0.4173, 0.1289, 0.2407], ["N", "4e", 0.3707, 0.6665, 0.1586], ["S", "4e", 0.1014, 0.7069, 0.0242], ["F", "4e", 0.1747, 0.0522, 0.1117], ["F", "4e", 0.5, 0.6978, 0.9114]], "relaxed_in": "r²SCAN+rVV10", "starting_structure": "a measured one from the Crystallography Open Database"}, "ground_state": {"method": "r²SCAN+rVV10", "program": "our DFT code", "energy_above_hull_meV_per_atom": 362, "magnetic_order": "none"}, "notes_on_the_results": {"notes": ["Charges from +3 to −1 were calculated, in a supercell of 128 atoms whose images lie 9.3 Å apart. There, at one mean-value k-point, away from Γ, VASP relaxed eleven defect structures with PBEsol, and then, with r²SCAN+rVV10, the best at each charge that the defect held. A relaxation stops, often at its first step in the second functional, once it is predicted to gain under 4 meV more in the first or 8 meV in the second, and that gain is counted. One that runs out of steps may have up to 50 meV left. The size correction (after Kumagai and Oba) uses a static permittivity of 3.2 to 3.7 by axis. Of three sites it is on the one that is lowest at a charge of +1, by 0.87 and 1.40 eV in PBEsol. Its other charges were started only there, and on another site its levels may differ. Of the four sites that H has, only three were calculated.", "The band edges are HSE06's, by our DFT code, 3.8 eV apart. Aligned by the mean electrostatic potential, HSE06's valence-band top lies 0.39 eV below r²SCAN+rVV10's, and its conduction-band bottom 0.34 eV above r²SCAN+rVV10's, whose gap is 3.07 eV with the supercell's settings. Unless it is said below, a deep level stays put while those edges move, so its depth changes by that edge's shift.", "The defect's levels aren't settled, since the perfect crystal itself may gain by the distortion that the defect sets off.", "What follows is what came out all the same, and none of it is settled. As the Fermi level rises through the gap, the defect's charge goes from +1 to 0, then −1. (+1/0) lies 0.95 eV above the valence-band top and 2.86 eV below the conduction-band bottom. (0/−1) lies 3.17 eV above the valence-band top and 0.64 eV below the conduction-band bottom.", "At a charge of +1, one H atom nearby moves 2.1 Å, to lie between two empty sites, and then has 1 C at 1.08 Å, while 2 other H atoms move 1.4 to 1.7 Å towards the site, and one C and one S have formed a bond of 1.82 Å. At a charge of 0, with one unpaired electron and 69% of the atoms' spin on one C, its nearest C (at first 1.08 Å away) moves about 0.05 Å outwards. At a charge of −1, its nearest C (at first 1.08 Å away) moves about 0.05 Å inwards.", "Formation energy, not settled: 1.81 eV with the Fermi level in mid-gap (0.86 eV at the valence-band top and 1.17 eV at the conduction-band bottom), with a chemical potential, counted from the element at 0 K, of −0.85 eV for H, in equilibrium with solid NH₄(HF)₃F from the Materials Project and solid NH₄HF₂ from the Materials Project. By these energies the crystal can't form from F₂, H₂ and N₂ at 1000 K and 1 bar (−1.09 eV for F, −0.71 eV for H and −1.03 eV for N), so, of the growths that its competing phases allow, the one that needs the least of those gases is taken, whether or not it is the best. These energies put the crystal 361 meV per atom above its competing phases of other formulas, so it is taken as level with them, which narrows the chemical potentials' range or fixes them.", "At a charge of +1 the defect can capture an electron from the conduction-band bottom, which frees 2.86 eV. Its luminescence isn't settled, since its levels aren't, so these numbers are only for information. The atoms then rearrange, by 13.8 amu^½ Å in mass-weighted distance, and give 1.54 eV to phonons, so the emission peaks at 1.32 eV. Of that relaxation, 0.04 eV is the correction for the cell's size, mostly for the ions' polarisation beyond it. The motion and its forces are only those within the cell. An atom moves by 1.5 Å or more, so that distance is too long if a like site lies nearer. By the forces that set off that motion, the phonons' mean energy is 47 meV, and so the Huang–Rhys factor is 33. That makes the band 0.63 eV wide at half its height in the cold, and 0.75 eV at 300 K. The two states' parabolas cross 0.28 eV up, which is the classical barrier to capture without light. Any error in HSE06's gap passes into these energies.", "The remaining notes are on the crystal's structure and ground state.", "Its volume ends 7% smaller than in the measured structure from which it began. The calculation leaves out thermal and zero-point expansion."], "on_the_method": {"known_error": "This sort of defect wasn't checked systematically, but donors' levels deeper than 0.1 eV were 0.4 eV from measured ones on average, and anion vacancies' 0.6 eV; formation energies were 0.5 eV off for Schottky and Frenkel pairs, nearly all in halides, and a like calculation of neutral oxygen vacancies was 0.8 eV off."}}, "run_times": {"this_property": ["Our DFT code, r²SCAN single point, 2 runs (64 atoms): 9 s (12 k-points) and 23 s (70 k-points) on 16 vCPUs (Intel Xeon).", "Our DFT code, r²SCAN single point with band energies, 4 runs (64 atoms): from 18 s (30 k-points, bands at 4 k-points) to 41 s (12 k-points, bands at 57 k-points) on 16 vCPUs (Intel Xeon), summing to 1.8 min.", "Our DFT code, HSE06 single point with band energies (64 atoms, 8 k-points, bands at 2 k-points): 2.0 min on 32 vCPUs (Intel Xeon).", "Our DFT code, r²SCAN DFPT Γ-point phonons, permittivity and Born charges with their ground state (64 atoms, 12 k-points, further k-points of its own for the field's response): 4.2 min on 16 vCPUs (Intel Xeon).", "pydefect, finite-size charge corrections, 11 runs: 1 to 4 s each on 4 vCPUs (AMD EPYC), summing to 26 s.", "Its runs, timed or not, include those on the perfect crystal, and any on an element, but not those behind its hull of competing phases."]}}